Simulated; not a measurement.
{"formula": "SrCu3Fe4O12", "space_group": "Im-3", "property": "relaxed structure and formation energy", "method": {"name": "r²SCAN+U (U = 2.5 eV on Fe)", "program": "dft", "known_error": "On oxides and halides with a U in our tests, it missed measured formation enthalpies by 0.03 eV per atom and volumes by 1% on average. Its competing phases and elements may have used any of our builds. Put on one zero, their energies agreed within 0.13 meV per atom in nine of ten, but about one magnetic run in fifty ended in another state."}, "notes": ["A learned potential took the relaxation's first steps, and DFT finished it. No distortion of lower symmetry was looked for, except any that an order of spins or orbitals brings, so the crystal may be unstable against one.", "The hull is built from a list of measured and predicted phases of these elements, in the same method. Most of those were relaxed by a learned potential and then loosely by DFT, which in a few left the potential's cell as it was.", "The energies of the metals with a U, and of O₂, F₂ and Cl₂, each have a shift that is fitted to measured formation enthalpies.", "The states at the Fermi level are averaged over about 0.1 eV.", "The formation energy is relative to fcc Sr (ferromagnetic in r²SCAN, unlike the real metal; the moments lower that metal by about 8 meV per Sr atom), fcc Cu, Fe's fitted energy and O₂'s fitted energy.", "Our list of phases has no other structure of this formula, so none was compared.", "r²SCAN binds monovalent Cu in oxides too weakly against divalent Cu and the metal, by about 0.1 eV for each Cu atom in our test against measurement. So it makes Cu₂O unstable against CuO and Cu, though the real one is stable.", "r²SCAN+U can choose the wrong magnetic order, or give one to a crystal that really has none."], "caution": "Some of these results are doubtful; see the notes after them.", "structure": {"cell": {"a": 7.387}, "sites": [["Sr", "2a", 0, 0, 0], ["Cu", "6b", 0, 0.5, 0.5], ["Fe", "8c", 0.25, 0.25, 0.25], ["O", "24g", 0, 0.1705, 0.3161]], "relaxed_in": "r²SCAN+U (U = 2.5 eV on Fe)", "before_relaxation": {"source": "a calculated one from the Materials Project", "space_group": "Im-3", "cell": {"a": 7.473}, "sites": [["Sr", "2a", 0, 0, 0], ["Cu", "6b", 0, 0.5, 0.5], ["Fe", "8c", 0.25, 0.25, 0.25], ["O", "24g", 0, 0.1702, 0.3152]]}}, "values": {"formation_energy_eV_per_atom": -1.444, "energy_above_hull_meV_per_atom": 38, "band_gap_eV": 0.0, "states_at_fermi_level_per_eV_per_atom": 0.21, "unenhanced_sommerfeld_coefficient_mJ_per_K2_per_mol_of_atoms": 0.49, "density_g_per_cm3": 5.71, "volume_Å3_per_atom": 10.08, "magnetic_order": "antiferromagnetic", "kind_of_order_is_decided_in_this_method": true, "net_moment_μB_per_formula_unit": 0.0, "dimensions_of_bonding": 3, "is_polar": false, "nearest_neighbours_Å": {"Cu–O": 1.85, "Fe–O": 2.0, "Sr–O": 2.65}, "neighbours": {"Sr": "12 O at 2.65 Å [SrO₁₂ icosahedron]", "Cu": "4 O at 1.85 Å [CuO₄ square, angles 86 to 94°]", "Fe": "6 O at 2.00 Å [FeO₆ octahedron]", "O": "1 Cu at 1.85 Å, 2 Fe at 2.00 Å and 1 Sr at 2.65 Å"}, "shortest_distances_of_other_pairs_Å": {"Sr–Fe": 3.2, "Cu–Fe": 3.2, "Sr–Cu": 3.69, "Cu–Cu": 3.69, "Fe–Fe": 3.69}, "lowest_mixture_of_other_formulas": [{"formula": "Fe2O3", "space_group": "R-3c", "share_of_atoms": 0.5, "formation_energy_eV_per_atom": -1.703, "structure_is_from": "the Materials Project"}, {"formula": "SrCu2O4", "space_group": "I4_1/a", "share_of_atoms": 0.35, "formation_energy_eV_per_atom": -1.552, "structure_is_by_analogy": true}, {"formula": "Cu3O4", "space_group": "P2_1/c", "share_of_atoms": 0.117, "formation_energy_eV_per_atom": -0.753, "structure_is_by_analogy": true}, {"formula": "O2", "share_of_atoms": 0.033}], "energy_above_that_mixture_meV_per_atom": 38}, "notes_on_the_results": {"notes": ["Through its 12 O, Sr shares faces with 8 Fe, and edges with 6 Cu. Through its 4 O, Cu shares edges with 2 Sr, and corners with 8 Fe. Through its 6 O, Fe shares faces with 2 Sr, and corners with 6 Cu and 6 Fe (Fe–O–Fe 135°).", "The relaxed crystal is itself among the listed phases, one from the Materials Project, and the Materials Project or the COD lists a sample in its space group.", "In its magnetic order, a distortion strains the crystal by up to 0.5%, which is averaged out in the structure that is given.", "Occupations of the d shells' natural orbitals, out of 1 for each spin, with U = 2.5 eV on Fe: Fe, majority 1.00, 0.99 × 2, 0.97, 0.94 and minority 0.29, 0.26, 0.14, 0.09 × 2.", "The electrons with a U may settle in several states, and this is the lowest that a search found in this cell.", "The crystal comes out as a metal with its U, which suits insulators: a U favours moments, and an order of charges or orbitals that would open a gap can be missed."]}, "run_times": {"relaxation_and_ground_state": ["r²SCAN+U single point, 7 runs (20 atoms): from 8 s (5×5×5 k-mesh, light settings) to 16 s (6×6×6 k-mesh, spin-polarised, light settings) on 4 vCPUs (AMD EPYC), summing to 88 s.", "r²SCAN+U single point, 11 runs (spin-polarised): from 7 s (20 atoms, 5×5×5 k-mesh, light settings) to 72 s (40 atoms, 256 k-points) on 16 vCPUs (AMD EPYC), summing to 4.4 min.", "r²SCAN+U search for the lowest filling of the orbitals, 2 runs (spin-polarised, light settings): 22 s (40 atoms, 8 k-points) and 29 s (20 atoms, 3×3×3 k-mesh) on 4 vCPUs (AMD EPYC).", "r²SCAN+U relaxation, 2 runs (spin-polarised, 5 steps): 12 s (20 atoms, 6×6×6 k-mesh) and 51 s (40 atoms, 5×5×5 k-mesh) on 16 vCPUs (AMD EPYC).", "r²SCAN+U single point with band energies (40 atoms, 256 k-points, bands at 142 k-points, spin-polarised): 1.9 min on 16 vCPUs (AMD EPYC).", "Together these used 2.1 vCPU-hours."]}}